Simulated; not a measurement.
{"formula": "Ce4PuS10", "space_group": "I4/m", "property": "magnetic ordering temperature, exchange couplings and magnons", "method": {"name": "r²SCAN linear response, with a classical Monte Carlo", "program": "The DFT code and UppASD 6.0.2", "known_error": "Our tests had too few crystals with such spins to give its error."}, "notes": ["These values belong to the calculated collinear order, which may well not be the real one, and another order would have others.", "The spins are turned slightly, with all the electrons free to relax, and the energy is mapped on E = −Σ J e·e over pairs of unit vectors, so a positive J favours parallel spins.", "The response is on a k-mesh of 48 points, with 312 empty bands and a smearing of 0.05 eV.", "The Curie–Weiss temperature is much rougher than an ordering temperature, and can have the wrong sign where couplings compete.", "With the same couplings, quantum spins S would have mean-field and Curie–Weiss temperatures (S + 1)/S times as large as these classical ones.", "The remaining notes are on the crystal's structure and ground state.", "r²SCAN leaves the 4f electron of trivalent Ce at the Fermi level, which can make an insulator a metal. A partly filled 4f shell has several states in r²SCAN, and a calculation can end in one that is up to 0.1 eV per atom above the lowest.", "A partly filled 5f shell has several states in r²SCAN, and a calculation can end in one that is up to 0.1 eV per atom above the lowest, with another gap and another ranking of the magnetic orders.", "r²SCAN puts the filled 5f levels of plutonium too high and the empty ones too low, so the real gap may be much wider than r²SCAN's.", "r²SCAN can choose the wrong magnetic order, or give one to a crystal that really has none."], "caution": "Some of these results are doubtful; see the notes after them.", "values": {"neel_temperature_K": null}, "structure": {"cell": {"a": 10.319, "c": 6.577}, "sites": [["Ce", "8h", 0.2003, 0.3996, 0], ["Pu", "2a", 0, 0, 0], ["S", "4d", 0, 0.5, 0.25], ["S", "16i", 0.0993, 0.1977, 0.2487]], "relaxed_in": "r²SCAN", "starting_structure": "a calculated one from the Alexandria database"}, "ground_state": {"method": "r²SCAN", "program": "dft", "energy_above_hull_meV_per_atom": 43, "magnetic_order": "antiferromagnetic", "kind_of_order_is_decided_in_this_method": false}, "notes_on_the_results": {"notes": ["Because of the f moments of Pu, none of the figures below is given as a value.", "In this calculation it is an insulator. Its spins are Pu 4.01 μB, with what they induce around them. Spin–orbit coupling is left out, and the functional describes the f moments of Pu badly, so what follows may be far from the truth.", "The chief couplings in meV, each with the first atom's number of such neighbours and how their spins lie: Pu–Pu −0.82 (2 at 6.58 Å, opposed), +0.16 (4 at 8.00 Å, half opposed), +0.02 (4 at 8.00 Å, half opposed), −0.08 (2 at 10.32 Å, parallel), −0.03 (2 at 10.32 Å, opposed).", "All of one atom's couplings add up to: Pu +1.67 meV. In such a sum each counts as positive where it favours this order. The model fades them out between 7 and 14 Å, and each sum is of the faded ones, though the chief couplings are given whole. Pairs that the crystal's symmetry relates have different couplings in this order, which no Heisenberg model on a rigid lattice would give. The couplings are therefore averaged, and then add up to: Pu +1.65 meV. In the model, parallel spins lie 1.4 meV per spin above this order, with the structure held.", "Cooled in UppASD, the model ends in another collinear order, 0.06 meV per spin below this order. That gain is 6.8% of the cooled state's energy. In that state the Pu–Pu pairs at 8.00 Å that are opposed in this order have a mean cosine of 0.00, and the Pu–Pu pairs at 8.00 Å that are parallel in this order have a mean cosine of 0.00. That is for the averaged couplings. With those that were calculated, a small turn lowers this order's energy.", "In a classical Monte Carlo (UppASD) the cooled state orders at 2.3 K, against 6.8 K in mean field. That state isn't the collinear order that was calculated. Couplings from small turns may not hold so far from the calculated order, so they suggest only that turning some spins would lower it. The Curie–Weiss temperature is −4.2 K for these classical spins.", "In our tests this response put near neighbours' couplings up to about 4 meV too far in favour of the order that it started from. With couplings as weak as these, that can decide whether the order is stable, and raise its temperature and its magnons' energies and speeds.", "The remaining notes are on the crystal's structure and ground state.", "The ground state's moments on plutonium are the spins alone, without the orbital moments that spin–orbit coupling brings. The real moments on plutonium, and their order, may be quite different, or they may vanish.", "The magnetic order is undecided, since the orders that were compared may have ended in different structures or states.", "Its Ce comes out tetravalent, with no moment, which is doubtful in a compound without N, O, F or Cl: in our tests Ce was trivalent in all 30 such compounds that had a gap and a measured structure, though most of their formulas ask for that. So the real crystal, if it exists, may have moments on Ce, and then a narrower gap or none, whatever the method's usual error."]}, "run_times": {"this_property": ["r²SCAN single point (30 atoms, 24 k-points, spin-polarised, light settings): 57 s on 16 vCPUs (Intel Xeon).", "r²SCAN single point with exchange couplings (30 atoms, 48 k-points, spin-polarised): 20 min on 32 vCPUs (Intel Xeon).", "UppASD, classical Heisenberg Monte Carlo temperature scan with the model's ground state (2 spins and 32 couplings per cell, supercells of some thousands of spins): 41 s on 16 vCPUs (AMD EPYC).", "Together these used 11 vCPU-hours."]}}